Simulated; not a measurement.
{"formula": "MgI2", "space_group": "R-3m", "property": "electric field gradients and quadrupole couplings", "method": {"name": "r²SCAN+rVV10", "program": "dft", "known_error": "In our tests on 74 crystals, 83 quadrupole couplings of various elements lay typically 10% from the measured ones, and within 25% four times in five, though small ones can be far off."}, "notes": ["The gradients are for atoms at rest. Vzz is the tensor's principal value of largest size. A coupling is the size of eQVzz/h, for the isotope's tabulated quadrupole moment Q (Stone, IAEA, INDC(NDS)-0833, 2021).", "Spin–orbit coupling is left out, which can move the gradients at and beside I. In our tests it moved some heavy elements' by next to nothing, and Bi's in Bi₂Se₃ by over half.", "The remaining notes are on the crystal's structure and ground state.", "The gap of a halide in r²SCAN+rVV10 is typically 25 to 35% too narrow, by our tests.", "With spin–orbit coupling a gap in r²SCAN+rVV10 is usually too narrow, so it needn't be nearer the real one than the gap without."], "structure": {"cell": {"a": 4.154, "c": 20.704}, "sites": [["Mg", "3a", 0, 0, 0], ["I", "6c", 0, 0, 0.2527]], "relaxed_in": "r²SCAN+rVV10", "starting_structure": "a calculated one from the Alexandria database"}, "values": {"sites": {"Mg": {"Vzz_1e21_V_per_m2": 0.0}, "I": {"Vzz_1e21_V_per_m2": -4.48, "asymmetry": 0.0, "Vzz_axis": "along c", "isotope": "127I", "quadrupole_coupling_size_MHz": 74.5, "highest_NQR_line_MHz": 22.4}}}, "ground_state": {"method": "r²SCAN+rVV10", "program": "dft", "energy_above_hull_meV_per_atom": 0, "magnetic_order": "none"}, "notes_on_the_results": {"notes": ["By Löwdin's projections, I's p orbital along the axis of Vzz holds 1.90 electrons, and the two across it 1.87 each on average. These counts move charge from anions to cations, so they compare only between sites with like neighbours, and to about 0.03 electron. In our tests an imbalance of under 0.2 electron followed the gradient poorly.", "At Mg, Vzz is under 0.005 in size, and is counted as zero.", "The remaining notes are on the crystal's structure and ground state.", "The crystal's relaxation began in space group C2/m with 3 atoms in the primitive cell, and ended within 0.03 Å of the higher symmetry of space group R-3m."]}, "run_times": {"this_property": ["r²SCAN+rVV10 single point with electric field gradients (3 atoms, 405 k-points): 13 s on 4 vCPUs (Intel Xeon).", "r²SCAN+rVV10 single point (3 atoms, 405 k-points): 16 s on 4 vCPUs (Intel Xeon).", "Together these used 1.9 vCPU-minutes."]}}